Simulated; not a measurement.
{"formula": "TaWIr6", "space_group": "P4/mmm", "property": "Bader charges", "method": {"name": "r²SCAN, with Bader's analysis of the density", "program": "our DFT code", "known_error": "In our tests on over 100 crystals, our DFT code's and VASP's mean charges of an element differed by 0.01 e in the median, and by about 0.3 e at most, in perchlorates, where our DFT code's match a calculation with all the electrons."}, "notes": ["A Bader charge is not an oxidation state: in a salt it's usually smaller, and in an alloy it also counts how the atoms share the space.", "Our own script averages the atoms' charges, and gives any maximum of the density on a bond between two like atoms of a non-metal or metalloid to those atoms.", "Electrons between the atoms, as in an electride, count as an atom's unless the density has a maximum there.", "The values leave out spin–orbit coupling."], "structure": {"cell": {"a": 5.495, "c": 3.883}, "sites": [["Ta", "1a", 0, 0, 0], ["W", "1c", 0.5, 0.5, 0], ["Ir", "2f", 0, 0.5, 0], ["Ir", "4k", 0.2536, 0.2536, 0.5]], "relaxed_in": "r²SCAN", "starting_structure": "a calculated one from the Alexandria database"}, "values": {"mean_charges_e": {"Ta": 1.78, "W": 1.37, "Ir": -0.52}, "mean_basin_volumes_Å3": {"Ta": 11.2, "W": 12.0, "Ir": 15.7}}, "ground_state": {"method": "r²SCAN", "program": "our DFT code", "energy_above_hull_meV_per_atom": 31, "magnetic_order": "none"}, "notes_on_the_results": {"notes": ["The remaining notes are on the crystal's structure and ground state.", "The crystal lies 31 meV per atom above another structure of this formula, one from OQMD in space group P-6m2."]}, "run_times": {"this_property": ["Our DFT code, r²SCAN single point with Bader charges (8 atoms, 784 k-points): 27 s on 4 vCPUs (Intel Xeon)."]}}